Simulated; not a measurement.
{"formula": "BiCdS2Br", "space_group": "C2/m", "property": "electronic permittivity and Born charges", "method": {"name": "HSE06 perturbation theory, with the ions held, on the structure from r²SCAN", "program": "dft", "known_error": "In our tests of HSE06 on 19 crystals without moments, the electronic permittivity was typically 2% from the measured one, and at worst 35% too low."}, "notes": ["The indices and the reflectance, at normal incidence, hold well below the gap and above the vibrations, and the polarisability is by Clausius and Mossotti's relation. A single permittivity is a mean over directions, and the single index and the reflectance follow from the mean electronic permittivity. The principal indices are listed lowest first, and the birefringence is their spread.", "Tensors have x along a and y in the plane of a and b, and a Born tensor is that of the atom at its site's listed position, with a row for each direction of the field. An element's sites are numbered in the structure's order.", "The structure's stability wasn't tested in HSE06.", "The values leave out spin–orbit coupling.", "The remaining notes are on the crystal's structure and ground state.", "Without spin–orbit coupling, the gap in r²SCAN of a compound of Pb, Bi or Po can be far wider than the real one, as it is in PbTe and Bi₂Te₃.", "With spin–orbit coupling a gap in r²SCAN is usually too narrow, so it needn't be nearer the real one than the gap without."], "caution": "Some of these results are doubtful; see the notes after them.", "structure": {"cell": {"a": 13.073, "b": 4.03, "c": 9.656, "beta": 91.58}, "sites": [["Bi", "4i", 0.283, 0, 0.1941], ["Cd", "2a", 0, 0, 0], ["Cd", "2c", 0, 0, 0.5], ["S", "4i", 0.0812, 0, 0.7564], ["S", "4i", 0.3563, 0, 0.9464], ["Br", "4i", 0.3625, 0, 0.57]], "relaxed_in": "r²SCAN", "starting_structure": "a measured one from the Crystallography Open Database"}, "values": {"electronic_permittivity": 7.08, "refractive_index": 2.66, "principal_refractive_indices": [2.461, 2.625, 2.88], "birefringence": 0.419, "reflectance_below_the_gap": 0.206, "electronic_polarisability_Å3_per_formula_unit": 20.3, "electronic_permittivity_tensor": [[6.56, 0, 0.41], [0, 8.3, 0], [0.41, 0, 6.38]], "born_charges_e": [{"site": "Bi", "mean": 4.21, "tensor": [[3.11, 0, 0.43], [0, 6.07, 0], [0.48, 0, 3.44]]}, {"site": "Cd1", "mean": 2.89, "tensor": [[4.0, 0, -0.68], [0, 3.1, 0], [-0.4, 0, 1.58]]}, {"site": "Cd2", "mean": 3.04, "tensor": [[2.84, 0, 0.92], [0, 2.72, 0], [0.19, 0, 3.54]]}, {"site": "S1", "mean": -2.64, "tensor": [[-2.2, 0, -0.39], [0, -3.72, 0], [-0.63, 0, -1.98]]}, {"site": "S2", "mean": -2.72, "tensor": [[-2.68, 0, -0.44], [0, -3.42, 0], [-0.24, 0, -2.07]]}, {"site": "Br", "mean": -1.82, "tensor": [[-1.65, 0, 0.29], [0, -1.84, 0], [0.51, 0, -1.96]]}]}, "ground_state": {"method": "r²SCAN", "program": "dft", "energy_above_hull_meV_per_atom": 0, "magnetic_order": "none"}, "notes_on_the_results": {"notes": ["Those differ slightly, which adds to the error of any difference between the runs, and can by itself fail a check.", "The field's first k-mesh was too coarse, so HSE06's response is from a finer one."]}, "run_times": {"this_property": ["HSE06 single point (10 atoms, 24 k-points): 13 s on 16 vCPUs (AMD EPYC).", "HSE06 DFPT permittivity and Born charges with their ground state (10 atoms, 24 k-points): 12 min on 16 vCPUs (AMD EPYC).", "r²SCAN DFPT permittivity and Born charges with their ground state (10 atoms, 24 k-points): 40 s on 16 vCPUs (AMD EPYC).", "r²SCAN DFPT permittivity and Born charges with their ground state (10 atoms, 60 k-points, further k-points of its own for the field's response): 37 s on 16 vCPUs (AMD EPYC).", "HSE06 DFPT permittivity and Born charges with their ground state (10 atoms, 96 k-points, further k-points of its own for the field's response): 3.0 min on 32 vCPUs (AMD EPYC).", "Together these used 5.3 vCPU-hours."]}}